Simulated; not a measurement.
{"formula": "La2Ir4Ga3Ge", "space_group": "P-4m2", "property": "orbital make-up of the electronic states", "method": {"name": "r²SCAN, with Löwdin's projections of the states", "program": "our DFT code", "known_error": "In our tests on 61 crystals, our DFT code and VASP agreed within 0.05 eV on a centre and 1 point on a share nine times in ten, but another choice of orbitals often changes a share by 10 to 60% of itself, and typically moves a centre by 0.1 eV, or by 0.3 for an early metal's d and 0.7 for a metal's p."}, "notes": ["Our DFT code projects the states on free atoms' orbitals, made orthogonal by Löwdin's method, and our own script averages over energy, so counts and shares are approximate.", "A shell's centre is the mean energy of the middle 80% of its filled states, over all its element's atoms, and its marks are the means around their 10% and 90% points. Its count includes its share of the bonds, so a formally empty shell has one too.", "Energies are from the Fermi level, and states are counted down to −12 eV, or −17 for La 5d, Ga 4s, Ga 4p, Ge 4s and Ge 4p. A shell may have gaps between its marks, so its centre is a mean and needn't be a level. Weight in a distant band can pull a mark far out, and the centre too.", "Densities of states are of both spins, and are converged to about 5%, except beside narrow peaks and in dips. Those at the Fermi level are averaged over about 0.1 eV, so beside a steep edge they take in its tail.", "The rest of the states lies in shells that aren't named, such as most elements' outer s, or in no orbital, as between the atoms. Most metals' empty p shells aren't projected on, so their neighbours' counts and shares take in part of that weight.", "The d shell of La is wide enough to take in part of the neighbours' states, so its weight in the filled states and at the Fermi level can be too high.", "The f shell of La is empty in the free atom, so its count is mixed in from other states, and its weight in the filled states and at the Fermi level depends much on the projection.", "These states are calculated without spin–orbit coupling, which would split Ir 5d."], "structure": {"cell": {"a": 4.348, "c": 10.003}, "sites": [["La", "2g", 0, 0.5, 0.2414], ["Ir", "1a", 0, 0, 0], ["Ir", "1b", 0.5, 0.5, 0], ["Ir", "2g", 0, 0.5, 0.6249], ["Ga", "1c", 0.5, 0.5, 0.5], ["Ga", "2g", 0, 0.5, 0.8751], ["Ge", "1d", 0, 0, 0.5]], "relaxed_in": "r²SCAN", "starting_structure": "a calculated one from the Alexandria database"}, "values": {"filled_shells": {"La 5d": {"electrons_per_atom": 2.0, "centre_eV": -2.99, "lower_mark_eV": -7.3, "upper_mark_eV": -0.4}, "La 4f": {"electrons_per_atom": 0.2, "centre_eV": -1.97, "lower_mark_eV": -4.7, "upper_mark_eV": -0.3}, "Ir 5d": {"electrons_per_atom": 8.1, "centre_eV": -2.66, "lower_mark_eV": -4.7, "upper_mark_eV": -1.2}, "Ga 4s": {"electrons_per_atom": 1.1, "centre_eV": -7.1, "lower_mark_eV": -8.7, "upper_mark_eV": -2.6}, "Ga 4p": {"electrons_per_atom": 2.1, "centre_eV": -3.38, "lower_mark_eV": -7.0, "upper_mark_eV": -0.7}, "Ge 4s": {"electrons_per_atom": 1.4, "centre_eV": -9.2, "lower_mark_eV": -10.6, "upper_mark_eV": -3.8}, "Ge 4p": {"electrons_per_atom": 2.6, "centre_eV": -3.88, "lower_mark_eV": -7.0, "upper_mark_eV": -0.7}}, "states_at_the_fermi_level_per_eV_per_atom": 0.53, "mean_states_per_eV_per_atom_in_ranges_from_the_fermi_level": {"−1.5 to 0 eV": 0.54, "−0.3 to 0 eV": 0.49, "0 to 0.3 eV": 0.53, "0 to 1.5 eV": 0.53}, "shares_at_the_fermi_level_percent": {"Ir 5d": 32, "La 5d": 23, "Ga 4p": 18, "Ge 4p": 12, "La 4f": 4, "Ga 4s": 3, "Ge 4s": 1, "the rest": 7}, "states_at_the_fermi_level_per_eV_per_atom_of_its_element": {"La 5d": 0.62, "La 4f": 0.097, "Ir 5d": 0.43, "Ga 4s": 0.055, "Ga 4p": 0.32, "Ge 4s": 0.04, "Ge 4p": 0.66}}, "ground_state": {"method": "r²SCAN", "program": "our DFT code", "energy_above_hull_meV_per_atom": 27, "magnetic_order": "none"}, "notes_on_the_results": {"notes": ["Within 1.5 eV of the Fermi level the density of states, per eV and atom and averaged over about 0.1 eV, is highest (1.01) at the lower end of that range. Within 1.5 eV of the Fermi level it is lowest (0.35) at −0.70 eV."]}, "run_times": {"this_property": ["Our DFT code, r²SCAN single point with density of states (10 atoms, 256 k-points, 1,575-point k-mesh for the density of states): 28 s on 16 vCPUs (AMD EPYC)."]}}